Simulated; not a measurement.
{"guest": "N", "face": "Ni(111)", "about": "N in place of Ni, from the face inwards. That bears on whether it gathers at the face of a growing film of Ni, or is buried in it.", "method": "Plane-wave PAW DFT in VASP 6.6.1, with its usual datasets at 450 eV. rev-vdW-DF2 made the structures, from the proposals of the learned potential PET-MAD. RPBE, BEEF-vdW and r²SCAN+rVV10 are single points on those, with all lengths scaled to each one's own lattice. The face is an ideal one, in a small cell with no other defect, and energies are electronic unless they say otherwise. The slab is Ni54, 10.1 Å thick with its lowest 18 atoms held, in a cell of 0.48 nm² by 23.6 Å. Its k-mesh is 3×3 for structures and 5×5 for energies, which are extrapolated from a Gaussian smearing of 0.2 eV, and have a dipole correction. The slab is a ferromagnet in every run, and rev-vdW-DF2's nonlocal term has its form for spin. Against rev-vdW-DF2's, lengths are +1.8% in RPBE, +1.2% in BEEF-vdW, -0.6% in r²SCAN+rVV10. The guest is counted from NH3 less 3/2 H2, in the gas, and the atom that it replaces from ferromagnetic solid Ni.", "search": "One Ni atom was replaced in each of 3 of its planes. At each site, PET-MAD relaxed 32 starts up to 1.5 Å off the site, and DFT the lowest one or two that stayed within 2.4 Å of it and left the other atoms on theirs. Any structure in which whole planes of the film had slid was set aside, even if lower, since these values are for the unfaulted film. The guest may be lower between the atoms, on top of the face, or where a neighbour has filled the site, none of which is sought here, and nor is any barrier.", "known_errors": ["Our check against measurements, mostly quoted ones, had only lone atoms in pure metals, with no halogen and only two on a lattice site. It added the interstitials' zero-point energies. For the deepest H's energy against the enthalpy of solution in the bulk, in 14 cases (H), rev-vdW-DF2 was off by a mean 0.11 eV (24% of their mean size), and by 21% in the changes between them, which met our mark. The first figure is 42% in RPBE, 52% in BEEF-vdW and 23% in r²SCAN+rVV10. For the face's state against the deepest, beside the enthalpy of segregation, in 15 cases (C, S, Si and H), rev-vdW-DF2 was off by a mean 0.29 eV (23% of their mean size), and by 56% in the changes between them, which missed our mark. The first figure is 25% in RPBE, 25% in BEEF-vdW and 30% in r²SCAN+rVV10. Those on a lattice site were off by 0.70 eV (50%) and 0.75 eV (79%), against measurements that we had marked beforehand as weak.", "In random samples, the differences between a case's states and tops moved by a mean 0.01 eV (1% of their mean size) and at most 0.10 eV, in 174 cases, with two more k-points each way in rev-vdW-DF2. Lone atoms' formation energies then moved by a mean 0.01 eV (1% of their mean size) and at most 0.14 eV, in 171 cases. The Bader charges' grid wasn't tested.", "Our DFT code, a second code with its own datasets, differed on the energies between states and tops by a mean 0.02 eV (1% of their mean size) and at most 0.14 eV, in 122 cases, and in r²SCAN+rVV10 by a mean 0.02 eV (1% of their mean size) and at most 0.15 eV, in 122 cases. It didn't repeat the formation energies.", "On lattice sites, a larger slab moved those differences in rev-vdW-DF2 by a mean 0.11 eV (13% of their mean size) and at most 0.53 eV, in 18 cases, and the formation energies by a mean 0.09 eV (5% of their mean size) and at most 0.59 eV, in 20 cases.", "Between the atoms, a larger slab moved those differences in rev-vdW-DF2 by a mean 0.08 eV (4% of their mean size) and at most 0.37 eV, in 9 cases, and the formation energies by a mean 0.05 eV (4% of their mean size) and at most 0.20 eV, in 9 cases.", "With three times the starts, on the same potential, 1 of 119 states and 1 of 15 tops were new or over 0.05 eV lower."], "sites": [{"site_under_the_outermost_atoms_Å": 0.0, "the_guest_lies": "beside or over the vacancy, rather than in it", "formation_energy_eV": {"rev-vdW-DF2": 1.75, "RPBE": 2.2, "BEEF-vdW": 2.0, "r²SCAN+rVV10": 2.1, "range": "0.45 eV, 22% of their mean size", "signs": "agree"}, "energy_over_that_at_4.0_Å_eV": {"rev-vdW-DF2": -0.87, "RPBE": -0.78, "BEEF-vdW": -0.87, "r²SCAN+rVV10": -0.94, "range": "0.16 eV, 18% of their mean size", "signs": "agree"}, "in_rev-vdW-DF2": {"move_off_the_site_Å": 1.08, "height_over_the_clean_face's_outermost_atoms_Å": -0.02, "nearest_neighbours_Å": {"Ni": [1.76, 1.85, 1.86, 1.9]}, "bader_charge_e": -0.85, "largest_move_of_a_film_atom_Å": 0.45, "change_of_the_cell's_moment_μB": -2.2, "it_and_its_neighbours_Å": "N 0.00 0.00 -0.02; Ni -0.95 -1.48 0.07; Ni 1.56 -0.99 0.08; Ni -1.63 0.89 0.00; Ni 0.33 -0.33 -1.85"}}, {"site_under_the_outermost_atoms_Å": 2.0, "the_guest_lies": "beside or over the vacancy, rather than in it", "formation_energy_eV": {"rev-vdW-DF2": 2.12, "RPBE": 2.52, "BEEF-vdW": 2.41, "r²SCAN+rVV10": 2.48, "range": "0.40 eV, 17% of their mean size", "signs": "agree"}, "energy_over_that_at_4.0_Å_eV": {"rev-vdW-DF2": -0.49, "RPBE": -0.46, "BEEF-vdW": -0.46, "r²SCAN+rVV10": -0.55, "range": "0.09 eV, 18% of their mean size", "signs": "agree"}, "in_rev-vdW-DF2": {"move_off_the_site_Å": 1.9, "height_over_the_clean_face's_outermost_atoms_Å": -0.83, "nearest_neighbours_Å": {"Ni": [1.78, 1.79, 1.79, 1.84, 1.84]}, "bader_charge_e": -0.89, "largest_move_of_a_film_atom_Å": 0.22, "change_of_the_cell's_moment_μB": -2.9, "it_and_its_neighbours_Å": "N 0.00 0.00 -0.83; Ni 0.00 -1.45 0.20; Ni 1.30 0.88 0.04; Ni -1.30 0.87 0.04; Ni 1.25 -0.63 -2.02; Ni -1.25 -0.63 -2.02"}}, {"site_under_the_outermost_atoms_Å": 4.0, "the_guest_lies": "beside or over the vacancy, rather than in it", "formation_energy_eV": {"rev-vdW-DF2": 2.61, "RPBE": 2.98, "BEEF-vdW": 2.87, "r²SCAN+rVV10": 3.03, "range": "0.42 eV, 15% of their mean size", "signs": "agree"}, "in_rev-vdW-DF2": {"move_off_the_site_Å": 1.71, "height_over_the_clean_face's_outermost_atoms_Å": -4.96, "nearest_neighbours_Å": {"Ni": [1.81, 1.81, 1.81, 1.81, 1.83]}, "bader_charge_e": -0.88, "largest_move_of_a_film_atom_Å": 0.1, "change_of_the_cell's_moment_μB": -2.7, "it_and_its_neighbours_Å": "N 0.00 0.00 -4.96; Ni -0.01 -1.48 -3.92; Ni -1.28 0.73 -3.92; Ni 1.29 -0.72 -6.00; Ni 0.02 1.48 -6.00; Ni -1.28 -0.74 -6.03"}}], "doubts": ["Some of these results are doubtful; see the notes after them."], "notes_on_the_results": {"doubts": ["The state at 0.0 Å isn't the lowest that was found. A structure with the guest over 2.4 Å from the site lies 0.22 eV lower, in rev-vdW-DF2 on the structures' mesh, and such structures weren't sought for themselves."]}, "run_times": ["rev-vdW-DF2 single points on a crystal at several volumes in VASP (1 atoms): 356 s on 16 vCPUs (AMD EPYC).", "RPBE single points on a crystal at several volumes in VASP (1 atoms): 41 s on 16 vCPUs (AMD EPYC).", "BEEF-vdW single points on a crystal at several volumes in VASP (1 atoms): 380 s on 16 vCPUs (AMD EPYC).", "r²SCAN+rVV10 single points on a crystal at several volumes in VASP (1 atoms): 106 s on 16 vCPUs (AMD EPYC).", "a search with the learned potential PET-MAD, 4 runs (54 atoms): 63 to 83 s each on 16 vCPUs (AMD EPYC).", "rev-vdW-DF2 relaxation of a slab in VASP, with the learned potential PET-MAD choosing the steps, 8 runs (54 atoms): 1,421 to 2,492 s each on 16 vCPUs (AMD EPYC, Intel Xeon).", "rev-vdW-DF2 single point on a slab in VASP, with Bader's charges by critic2, 6 runs (54 atoms): 1,392 to 4,289 s each on 16 vCPUs (AMD EPYC).", "RPBE, BEEF-vdW and r²SCAN+rVV10 single points on a slab in VASP, 4 runs (54 atoms): 6,264 to 19,269 s each on 16 vCPUs (AMD EPYC, Intel Xeon).", "rev-vdW-DF2 relaxation of a molecule, and its single points in four functionals, in VASP, 2 runs (2 to 4 atoms): 132 to 197 s each on 16 vCPUs (AMD EPYC, Intel Xeon)."]}